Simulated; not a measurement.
{"formula": "Cs2S2", "space_group": "Immm", "property": "refractive index and optical absorption", "method": {"name": "r²SCAN+rVV10 by independent particles, moved to HSE06's gap, without excitons, local fields, phonons or spin–orbit coupling", "program": "dft", "known_error": "In our tests on 54 crystals with direct gaps over 1.2 eV, it missed the refractive index measured below the gap by 3% on average, while Abbe numbers were about a quarter too high, and absorption near the edge was often only half the measured."}, "notes": ["Local fields, which are strong in a molecule or a molecular ion, would lower the index most along its bonds, and can halve the birefringence.", "The onsets share the error of HSE06's gap. In our tests on 150 semiconductors to which it gave 1 to 4 eV, HSE06 missed the measured gap by 0.3 eV on average, and was up to about 1 eV too narrow in ionic ones.", "Coordinates of k are in the reciprocal axes of the conventional cell.", "The remaining notes are on the crystal's structure and ground state.", "A real form can lie above another if it is made at high pressure or temperature. DFT can also misrank two forms, as r²SCAN puts rutile above anatase, and hcp Co above bcc.", "The gap in r²SCAN+rVV10 is typically 20 to 30% too narrow, by our tests."], "caution": "The crystal's structure or ground state is in some doubt; see the notes after the results.", "structure": {"cell": {"a": 5.091, "b": 7.387, "c": 8.821}, "sites": [["Cs", "4i", 0, 0, 0.2615], ["S", "4g", 0, 0.3571, 0]], "relaxed_in": "r²SCAN+rVV10", "starting_structure": "a measured one from the Crystallography Open Database"}, "values": {"refractive_index_at_long_wavelengths": 1.8, "electronic_permittivity": 3.23, "refractive_index_at_589_nm": 1.85, "refractive_index_at_589_nm_by_polarisation": {"along a": 1.79, "along b": 1.98, "along c": 1.78}, "birefringence_at_long_wavelengths": 0.171, "birefringence_at_589_nm": 0.195, "abbe_number": 18, "onset_of_direct_absorption_at_1_per_μm_eV": 3.14, "onset_above_band_gap_eV": 0.44, "onset_of_direct_absorption_at_10_per_μm_eV": 4.19, "direct_absorption_at_589_nm_per_μm": 0, "efficiency_of_an_ideal_solar_cell_0.5_μm_thick_by_direct_absorption_percent": 2.9}, "ground_state": {"method": "r²SCAN+rVV10", "program": "dft", "energy_above_hull_meV_per_atom": 12, "magnetic_order": "none"}, "notes_on_the_results": {"notes": ["Every transition is moved up by 0.80 eV, which makes the least direct gap 2.95 eV, as in HSE06. The band gap in HSE06 is 2.70 eV, and without phonons nothing is absorbed between the two.", "The transition across r²SCAN+rVV10's least direct gap, at a point near k = (0, 0.33, 0), is weak: its Kane energy 2|p|²/m is 0.06 eV, as a mean over polarisations (0.00 along a, 0.00 along b and 0.18 along c). The first transition at that point whose mean Kane energy is 1 eV or more lies 2.65 eV higher.", "Some polarisation reaches 1 per μm at 3.10 eV, and each has done so by 3.35 eV. But they don't all reach it at once until 3.72 eV. By axis, it is first reached at 3.11 eV along a, 3.34 eV along b and 3.10 eV along c.", "Up to 10 eV, the mean ε₂, smoothed, has peaks of 1.3 at 4.5 eV, 4.0 at 6.6 eV and 5.4 at 7.4 eV.", "Sunlight (AM1.5G) offers 4.0 mA/cm² above the band gap of 2.70 eV, of which a film 500 nm thick on a mirror, with no reflection at its front, absorbs 1.3 by direct transitions. With only the radiative loss of a perfect absorber with that gap, a film's efficiency would be 2.9%.", "The remaining notes are on the crystal's structure and ground state.", "Its volume ends 6% smaller and its cell's c ends 8% shorter than in the measured structure from which it began, which is beyond the usual error.", "The crystal lies 12 meV per atom above another structure of this formula, one built by analogy with a form of CsTe, in space group Pbam."]}, "run_times": {"this_property": ["HSE06 single point with band energies (4 atoms, 75 k-points, bands at 5 k-points): 11 s on 16 vCPUs (AMD EPYC).", "r²SCAN+rVV10 single point with independent-particle optics, 2 runs (4 atoms, 96 k-points): 12 s (1 k-point for the optics, 10 empty bands) and 35 s (29 empty bands) on 4 vCPUs (AMD EPYC).", "Together these used 6.1 vCPU-minutes."]}}